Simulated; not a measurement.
{"formula": "C14H14Cl2N2OZn", "space_group": "P-1", "property": "Bader charges", "method": {"name": "r²SCAN+rVV10, with Bader's analysis of the density", "program": "our DFT code", "known_error": "In our tests on over 100 crystals, our DFT code's and VASP's mean charges of an element differed by 0.01 e in the median, and by about 0.3 e at most, in perchlorates, where our DFT code's match a calculation with all the electrons."}, "notes": ["Sites are numbered by element in the order of the structure's list, and are given only where an element's atoms differ by 0.05 e or more.", "A Bader charge is not an oxidation state: in a salt it's usually smaller, and in an alloy it also counts how the atoms share the space.", "Our own script averages the atoms' charges, and gives any maximum of the density on a bond between two like atoms of a non-metal or metalloid to those atoms.", "The remaining notes are on the crystal's structure and ground state.", "In a crystal of molecules, the gap in r²SCAN+rVV10 was typically 35 to 45% narrower than by G₀W₀ in our tests."], "structure": {"cell": {"a": 7.546, "b": 9.045, "c": 10.503, "alpha": 94.26, "beta": 92.38, "gamma": 95.7}, "sites": [["N", "2i", 0.2306, 0.4102, 0.1889], ["N", "2i", 0.2549, 0.5665, 0.9825], ["H", "2i", 0.0394, 0.2495, 0.492], ["H", "2i", 0.0881, 0.4277, 0.5752], ["H", "2i", 0.1404, 1.0157, 0.5788], ["H", "2i", 0.1531, 0.9998, 0.8141], ["H", "2i", 0.1583, 0.8342, 0.9912], ["H", "2i", 0.236, 0.1263, 0.3776], ["H", "2i", 0.2632, 0.3118, 0.5496], ["H", "2i", 0.2362, 0.8812, 0.4765], ["H", "2i", 0.3302, 0.3755, 0.8819], ["H", "2i", 0.3728, 0.0184, 0.5745], ["H", "2i", 0.3288, 0.0002, 0.1796], ["H", "2i", 0.3555, 0.1431, 0.9814], ["H", "2i", 0.3437, 0.662, 0.5637], ["H", "2i", 0.3527, 0.4975, 0.7381], ["Zn", "2i", 0.2207, 0.632, 0.1729], ["C", "2i", 0.1387, 0.3455, 0.5098], ["C", "2i", 0.1989, 0.8904, 0.7984], ["C", "2i", 0.2022, 0.798, 0.8978], ["C", "2i", 0.2153, 0.3355, 0.2929], ["C", "2i", 0.2485, 0.9442, 0.5699], ["C", "2i", 0.2499, 0.8435, 0.6767], ["C", "2i", 0.2485, 0.1855, 0.2923], ["C", "2i", 0.257, 0.6553, 0.8781], ["C", "2i", 0.2791, 0.3408, 0.0796], ["C", "2i", 0.2909, 0.4297, 0.9704], ["C", "2i", 0.2997, 0.1153, 0.1803], ["C", "2i", 0.3152, 0.1931, 0.0711], ["C", "2i", 0.3044, 0.7004, 0.658], ["C", "2i", 0.3086, 0.6071, 0.7565], ["O", "2i", 0.1681, 0.4175, 0.3938], ["Cl", "2i", 0.0083, 0.2447, 0.7823], ["Cl", "2i", 0.4708, 0.7554, 0.264]], "relaxed_in": "r²SCAN+rVV10", "starting_structure": "a measured one from the Crystallography Open Database"}, "values": {"mean_charges_e": {"N": -1.36, "H": 0.08, "Zn": 1.19, "C": 0.21, "O": -1.17, "Cl": -0.68}, "charges_of_unlike_sites_e": {"H1": 0.05, "H2": 0.09, "H3": 0.02, "H4": 0.08, "H5": 0.07, "H6": 0.09, "H7": 0.06, "H8": 0.04, "H9": 0.15, "H10": 0.05, "H11": 0.11, "H12": 0.1, "H13": 0.06, "H14": 0.08, "C1": 0.41, "C2": -0.04, "C3": -0.04, "C4": 1.21, "C5": -0.04, "C6": -0.01, "C7": 0.01, "C8": 0.38, "C9": 0.52, "C10": 0.67, "C11": 0.0, "C12": 0.0, "C13": -0.04, "C14": -0.04}, "mean_basin_volumes_Å3": {"N": 13.5, "H": 6.3, "Zn": 12.2, "C": 10.0, "O": 14.6, "Cl": 33.6}}, "ground_state": {"method": "r²SCAN+rVV10", "program": "our DFT code", "energy_above_hull_meV_per_atom": 194, "magnetic_order": "none"}, "notes_on_the_results": {"notes": ["The remaining notes are on the crystal's structure and ground state.", "Its volume ends 7% smaller than in the measured structure from which it began. The calculation leaves out thermal and zero-point expansion."]}, "run_times": {"this_property": ["Our DFT code, r²SCAN+rVV10 single point with Bader charges (68 atoms, 60 k-points): 64 s on 16 vCPUs (Intel Xeon)."]}}